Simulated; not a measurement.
{"formula": "ThSiO4", "space_group": "P2_1/c", "property": "Bader charges", "method": {"name": "r²SCAN, with Bader's analysis of the density", "program": "our DFT code", "known_error": "In our tests on over 100 crystals, our DFT code's and VASP's mean charges of an element differed by 0.01 e in the median, and by about 0.3 e at most, in perchlorates, where our DFT code's match a calculation with all the electrons."}, "notes": ["A Bader charge is not an oxidation state: in a salt it's usually smaller, and in an alloy it also counts how the atoms share the space.", "Our own script averages the atoms' charges, and gives any maximum of the density on a bond between two like atoms of a non-metal or metalloid to those atoms.", "The values leave out spin–orbit coupling.", "The remaining notes are on the crystal's structure and ground state.", "A real form can lie above another if it is made at high pressure or temperature. DFT can also misrank two forms, as r²SCAN puts rutile above anatase, and hcp Co above bcc.", "The gap in r²SCAN is typically 20 to 30% too narrow, by our tests."], "structure": {"cell": {"a": 6.511, "b": 6.983, "c": 8.101, "beta": 125.88}, "sites": [["Th", "4e", 0.1853, 0.1541, 0.2834], ["Si", "4e", 0.3097, 0.6622, 0.1978], ["O", "4e", 0.1076, 0.6611, 0.6118], ["O", "4e", 0.1767, 0.002, 0.7485], ["O", "4e", 0.3455, 0.6052, 0.0212], ["O", "4e", 0.3991, 0.2138, 0.12]], "relaxed_in": "r²SCAN", "starting_structure": "a measured one from the Crystallography Open Database"}, "values": {"mean_charges_e": {"Th": 2.91, "Si": 3.31, "O": -1.56}, "mean_basin_volumes_Å3": {"Th": 16.9, "Si": 2.8, "O": 13.7}}, "ground_state": {"method": "r²SCAN", "program": "our DFT code", "energy_above_hull_meV_per_atom": 13, "magnetic_order": "none"}, "notes_on_the_results": {"notes": ["The remaining notes are on the crystal's structure and ground state.", "The crystal lies 13 meV per atom above another structure of this formula, a measured one (COD 9007624) in space group I4_1/amd."]}, "run_times": {"this_property": ["Our DFT code, r²SCAN single point with Bader charges (24 atoms, 150 k-points): 18 s on 16 vCPUs (AMD EPYC)."]}}